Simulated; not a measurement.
{"material": "NbNi₃ on BeTe(110)", "family": "metallic compounds on III–V and II–VI semiconductors", "design": {"semiconductor": "BeTe", "face": "(110)", "contact": "NbNi3"}, "name": "NbNi₃ on BeTe(110)", "semiconductor": "BeTe", "semiconductor_face": "(110)", "contact": "NbNi3", "contact_structure": "relaxed from COD 1522733", "contact_space_group": "Pmmn", "spin": "none, so any magnetic order is left out", "terminating_element": null, "segregated_element": null, "method": "Periodic cells of alternating semiconductor and contact, each with two interfaces and its own orientation of the contact, which takes the strain. The learned potential PET-MAD chose each cell's endings and arrangement. Our DFT code then relaxed all but the semiconductor's middle in r²SCAN (PAW, 480 eV). A barrier joins r²SCAN's Fermi level to the bulk's HSE06 band edges through the electrostatic potential in that middle, with spin–orbit coupling in the valence edge. It and the interface energy are means of the cell's two interfaces. The interface energy is against the bulk semiconductor and the strained contact, whose strain energy is the learned potential's, at the chemical potentials given, which are in the middle of any range that is left free, and against the pure element for any added atoms. That with no reservoir has each cell at the potentials that favour it least, of those that the two crystals allow. A relaxation has settled once its forces are under 0.12 eV/Å and the next step promises under 0.03 eV, or once they are under 0.35 eV/Å and two steps have gained under 0.03 eV.", "check_against_measurements": {"summary": "This method failed its comparison with measurements on such contacts. Against 47 published barriers of cleanly laid contacts on III–V crystals, nearly all pure metals and two on an antimony-covered face, it was 0.30 eV off (root mean square), and 0.19 eV too low on average. The difference between two contacts on one crystal was 0.22 eV off, which is worse than the 0.17 eV of predicting none, though the difference between two semiconductors under one metal did beat that. These compounds, the ordered alloys and interface energies are unchecked. So these values are this method's, and aren't known to be a real contact's.", "properties": {}}, "notes": ["every interface is clean and at 0 K; the search lets the outer 3 to 4 Å of each crystal mix, which for a reactive metal can take up most or all of the contact, as that may be only 11 Å thick", "the search is short and can miss the lowest arrangement, and the barriers have no image lowering or band bending", "the k-mesh is shifted to leave out the zone's centre, so states at a band's very edge aren't sampled; a negative barrier means that the Fermi level lies in the band, and its size is rough", "VASP supplied the band edges' small steps from the k-mesh to the true extrema, and the spin–orbit shift", "the comparison with measurements above has no II–VI crystal; in a separate one, electron barriers on ZnS, ZnTe and CdTe were nearly 0.4 eV too low"], "caution": "Some of these results are doubtful; see the notes after them.", "electron_barrier_eV": 1.67, "hole_barrier_eV": 0.74, "hse06_band_gap_eV": 2.41, "interface_energy_J_per_m2": 1.33, "interface_energy_with_no_reservoir_J_per_m2": 1.55, "values_are": "means over the cells", "cells_without_a_result": 0, "barrier_standard_error_eV": 0.07, "barrier_standard_error_is": "from the 0.14 eV by which such a contact's cells usually scatter", "chemical_potentials_against_the_elements_eV": {"Be": -0.47, "Te": -0.47, "Nb": -0.56, "Ni": -0.19}, "cells": [{"contact_face": "(111)", "contact_strains_percent": [2.2, 0.9], "area_angstrom2": 113.3, "formula": "Be64Nb26Ni86Te67", "electron_barrier_eV": 1.49, "hole_barrier_eV": 0.92, "interface_energy_J_per_m2": 1.36, "rough_electron_barriers_at_the_semiconductors_upper_and_lower_faces_from_the_field_in_its_middle_eV": [1.42, 1.56], "k_mesh": [4, 2, 1], "largest_force_eV_per_angstrom": 0.08, "relaxation_settled": true, "thickest_mixed_layer_angstrom": 0.7, "contact_atoms": 112, "contact_atoms_over_3.6_angstrom_from_the_semiconductors": 60, "structure_from_the_learned_potential": {"lattice_angstrom": [[-4.002, 5.66, 0.0], [-12.007, -11.32, 0.0], [7.257, 3.076, 39.684]], "species": ["Ni", "Ni", "Ni", "Ni", "Ni", "Ni", "Nb", "Nb", "Nb", "Ni", "Ni", "Ni", "Ni", "Ni", "Nb", "Nb", "Nb", "Ni", "Ni", "Ni", "Ni", "Ni", "Ni", "Ni", "Ni", "Ni", "Ni", "Be", "Ni", "Ni", "Be", "Te", "Te", "Be", "Be", "Te", "Te", "Te", "Te", "Te", "Te", "Te", "Be", "Te", "Be", "Be", "Be", "Be", "Be", "Be", "Be", "Be", "Be", "Te", "Te", "Te", "Te", "Te", "Te", "Te", "Te", "Te", "Te", "Be", "Be", "Be", "Be", "Be", "Te", "Te", "Te", "Te", "Te", "Be", "Be", "Be", "Be", "Be", "Te", "Te", "Te", "Te", "Te", "Be", "Be", "Be", "Be", "Be", "Te", "Te", "Te", "Te", "Te", "Be", "Be", "Be", "Be", "Be", "Te", "Te", "Te", "Te", "Te", "Be", "Be", "Be", "Be", "Be", "Te", "Te", "Te", "Te", "Te", "Be", "Be", "Be", "Be", "Be", "Te", "Te", "Te", "Te", "Te", "Be", "Be", "Be", "Be", "Be", "Te", "Te", "Te", "Te", "Te", "Be", "Be", "Be", "Be", "Be", "Be", "Be", "Be", "Be", "Be", "Te", "Te", "Te", "Te", "Te", "Te", "Te", "Te", "Te", "Te", "Te", "Te", "Be", "Be", "Ni", "Be", "Be", "Ni", "Ni", "Nb", "Nb", "Ni", "Ni", "Be", "Ni", "Ni", "Ni", "Ni", "Ni", "Ni", "Ni", "Ni", "Ni", "Ni", "Nb", "Nb", "Nb", "Ni", "Ni", "Ni", "Ni", "Ni", "Ni", "Nb", "Nb", "Nb", "Ni", "Ni", "Ni", "Ni", "Ni", "Ni", "Ni", "Ni", "Ni", "Ni", "Ni", "Ni", "Nb", "Nb", "Nb", "Ni", "Ni", "Ni", "Ni", "Ni", "Ni", "Nb", "Nb", "Nb", "Ni", "Ni", "Ni", "Ni", "Ni", "Ni", "Ni", "Ni", "Ni", "Ni", "Ni", "Ni", "Nb", "Nb", "Nb", "Ni", "Ni", "Ni", "Ni", "Ni", "Ni", "Nb", "Nb", "Nb", "Ni", "Ni", "Ni", "Ni", "Ni", "Ni"], "cartesian_positions_angstrom": [[-5.124, 3.597, -15.783], [-7.815, -2.07, -15.718], [-10.455, -7.717, -15.73], [-8.138, -6.668, -15.549], [-5.488, -0.993, -15.568], [-14.822, -6.69, -15.577], [-6.795, -4.476, -15.05], [-13.523, -4.44, -15.074], [-4.119, 1.213, -15.067], [-1.756, 2.354, -15.028], [-11.044, -3.33, -14.964], [-4.461, -3.265, -14.955], [-12.526, -6.791, -14.543], [-3.07, -1.067, -14.518], [-7.425, 0.122, -14.34], [-0.748, 0.1, -14.361], [-10.138, -5.614, -14.292], [-9.894, -1.166, -14.21], [-6.137, 2.255, -13.948], [-11.492, -8.994, -13.843], [-8.774, -3.397, -13.804], [-3.679, 3.267, -13.705], [-6.385, -2.279, -13.673], [-8.93, -8.072, -13.653], [-5.072, -0.058, -13.227], [-14.443, -5.877, -13.198], [-12.15, -4.698, -13.032], [-13.637, -8.24, -13.019], [-5.434, -4.617, -12.89], [-2.679, 1.033, -12.903], [-10.805, -2.982, -12.838], [-7.869, -5.937, -12.592], [-4.088, -2.351, -12.562], [-14.039, -3.803, -12.325], [-4.768, 1.921, -12.296], [-8.21, -1.441, -12.123], [-11.708, -7.011, -12.045], [-4.513, 4.625, -11.829], [-10.104, -4.098, -10.106], [-2.02, 1.556, -10.102], [-5.95, -4.223, -10.058], [-5.962, 1.336, -10.069], [-8.044, -5.411, -9.977], [-14.0, -4.279, -9.936], [-8.037, -0.034, -9.921], [-11.957, -5.608, -9.837], [-0.058, 0.137, -9.76], [-3.926, 0.258, -9.586], [-10.048, -2.811, -8.023], [-5.988, -2.856, -8.022], [-5.973, 2.782, -8.018], [-2.026, 2.866, -7.999], [-9.977, -8.456, -7.979], [-8.026, -7.01, -8.085], [-7.993, -1.46, -7.994], [-11.999, -7.105, -7.974], [-3.963, -1.48, -7.991], [-4.03, 4.233, -7.949], [-10.006, -4.245, -6.004], [-6.004, -4.245, -6.004], [-6.004, 1.415, -6.004], [-2.001, 1.415, -6.004], [-14.008, -4.245, -6.004], [-8.005, 0.0, -6.004], [-4.002, 0.0, -6.004], [0.0, 0.0, -6.004], [-12.007, -5.66, -6.004], [-8.005, -5.66, -6.004], [-8.005, -1.415, -4.002], [-4.002, -1.415, -4.002], [-4.002, 4.245, -4.002], [-12.007, -7.075, -4.002], [-8.005, -7.075, -4.002], [-6.004, 2.83, -4.002], [-2.001, 2.83, -4.002], [-10.006, -8.49, -4.002], [-10.006, -2.83, -4.002], [-6.004, -2.83, -4.002], [-6.004, 1.415, -2.001], [-2.001, 1.415, -2.001], [-14.008, -4.245, -2.001], [-10.006, -4.245, -2.001], [-6.004, -4.245, -2.001], [0.0, 0.0, -2.001], [-12.007, -5.66, -2.001], [-8.005, -5.66, -2.001], [-8.005, 0.0, -2.001], [-4.002, 0.0, -2.001], [-4.002, 4.245, 0.0], [-12.007, -7.075, 0.0], [-8.005, -7.075, 0.0], [-8.005, -1.415, 0.0], [-4.002, -1.415, 0.0], [-10.006, -8.49, 0.0], [-10.006, -2.83, 0.0], [-6.004, -2.83, 0.0], [-6.004, 2.83, 0.0], [-2.001, 2.83, 0.0], [-14.008, -4.245, 2.001], [-10.006, -4.245, 2.001], [-6.004, -4.245, 2.001], [-6.004, 1.415, 2.001], [-2.001, 1.415, 2.001], [-8.005, -5.66, 2.001], [-8.005, 0.0, 2.001], [-4.002, 0.0, 2.001], [0.0, 0.0, 2.001], [-12.007, -5.66, 2.001], [-8.005, -7.075, 4.002], [-8.005, -1.415, 4.002], [-4.002, -1.415, 4.002], [-4.002, 4.245, 4.002], [-12.007, -7.075, 4.002], [-6.004, -2.83, 4.002], [-6.004, 2.83, 4.002], [-2.001, 2.83, 4.002], [-10.006, -8.49, 4.002], [-10.006, -2.83, 4.002], [-6.004, -4.245, 6.004], [-6.004, 1.415, 6.004], [-2.001, 1.415, 6.004], [-14.008, -4.245, 6.004], [-10.006, -4.245, 6.004], [-4.002, 0.0, 6.004], [0.0, 0.0, 6.004], [-12.007, -5.66, 6.004], [-8.005, -5.66, 6.004], [-8.005, 0.0, 6.004], [-8.006, -7.092, 7.999], [-8.005, -1.425, 8.005], [-12.004, -7.092, 8.003], [-4.002, -1.431, 8.006], [-4.002, 4.224, 8.004], [-6.007, -2.845, 8.044], [-10.007, -2.847, 8.051], [-10.005, -8.514, 8.055], [-2.0, 2.806, 8.057], [-6.005, 2.8, 8.072], [-8.008, -5.264, 9.507], [-12.0, -10.929, 9.518], [-12.008, -5.274, 9.525], [-7.994, 0.391, 9.538], [-4.004, 0.386, 9.534], [-6.008, -4.149, 10.129], [-10.007, -4.15, 10.14], [-14.001, -4.149, 10.15], [-1.993, 1.501, 10.148], [-5.996, 1.511, 10.185], [-8.405, -0.578, 13.214], [-4.399, -1.923, 13.367], [-11.633, -6.765, 13.46], [-11.655, -10.927, 13.711], [-8.306, -4.219, 13.743], [-2.903, 2.445, 14.022], [-11.967, -2.288, 14.017], [-6.019, -0.267, 14.39], [-6.526, -2.673, 14.543], [-6.542, -5.769, 14.811], [-10.429, -9.108, 14.852], [-5.144, 2.152, 14.911], [-3.916, 0.095, 14.922], [-13.403, -5.642, 14.918], [-10.909, -4.648, 15.087], [-8.298, 1.346, 15.109], [-12.495, -8.237, 15.399], [-9.548, -2.412, 15.42], [-1.541, 0.829, 15.497], [-2.901, -2.298, 15.507], [-4.574, 4.31, 15.595], [-9.961, -7.059, 15.572], [-7.473, -1.106, 15.698], [-8.604, -4.844, 16.159], [-6.079, 0.883, 16.235], [-11.357, -10.499, 16.22], [-6.311, -3.758, 16.418], [-12.928, -3.731, 16.397], [-3.566, 1.914, 16.482], [-5.034, -1.471, 16.724], [-11.584, -1.503, 16.822], [-14.313, -7.192, 16.834], [-11.957, -6.033, 16.908], [-9.328, -0.292, 16.99], [-2.601, -0.359, 17.013], [-10.624, -3.837, 17.44], [-13.301, -9.502, 17.5], [-7.999, 1.888, 17.517], [-10.979, -8.333, 17.572], [-5.573, 3.027, 17.608], [-8.3, -2.624, 17.623], [-9.637, -6.12, 17.958], [-4.284, 5.212, 18.061], [-6.985, -0.424, 18.068], [-13.962, -5.041, 18.255], [-7.31, -5.016, 18.282], [-4.615, 0.607, 18.281], [-12.612, -2.87, 18.713], [-5.95, -2.825, 18.733], [-3.256, 2.78, 18.772], [-10.268, -1.786, 18.973], [-3.614, -1.759, 18.948], [-12.942, -7.452, 18.953], [-11.618, -5.254, 19.382], [-8.959, 0.439, 19.427], [-2.279, 0.419, 19.443], [-9.272, -4.07, 19.535], [-6.578, 1.612, 19.556], [-11.919, -9.726, 19.556], [-7.942, -1.88, 20.043], [-5.27, 3.768, 20.078], [-10.612, -7.563, 20.02], [-5.574, -0.707, 20.211], [-14.928, -6.377, 20.208], [-8.276, -6.387, 20.179], [-6.948, -4.142, 20.604], [-4.254, 1.502, 20.664], [-13.605, -4.166, 20.61], [-11.273, -3.095, 20.836], [-4.579, -3.066, 20.849], [-1.925, 2.578, 20.884], [-9.924, -0.947, 21.327], [-3.229, -0.941, 21.375], [-12.579, -6.612, 21.316], [-7.555, 0.144, 21.568], [-0.9, 0.126, 21.603], [-10.24, -5.522, 21.536], [-8.924, -3.305, 21.976], [-6.244, 2.345, 22.024], [-11.589, -8.984, 22.003], [-6.56, -2.128, 22.136], [-3.881, 3.528, 22.186], [-9.235, -7.798, 22.126], [-5.231, 0.023, 22.676], [-14.6, -5.639, 22.675], [-7.924, -5.633, 22.612], [-2.872, 1.212, 22.842], [-12.228, -4.461, 22.767], [-5.555, -4.45, 22.747], [-4.234, -2.259, 23.246], [-13.568, -7.89, 23.253], [-10.91, -2.257, 23.198], [-8.551, -1.149, 23.436], [-1.855, -1.192, 23.513], [-11.223, -6.817, 23.402]]}, "structure_relaxed_in_r2scan": {"lattice_angstrom": [[-4.002, 5.66, 0.0], [-12.007, -11.32, 0.0], [7.308, 3.051, 39.696]], "species": ["Ni", "Ni", "Ni", "Ni", "Ni", "Ni", "Nb", "Nb", "Nb", "Ni", "Ni", "Ni", "Ni", "Ni", "Nb", "Nb", "Nb", "Ni", "Ni", "Ni", "Ni", "Ni", "Ni", "Ni", "Ni", "Ni", "Ni", "Be", "Ni", "Ni", "Be", "Te", "Te", "Be", "Be", "Te", "Te", "Te", "Te", "Te", "Te", "Te", "Be", "Te", "Be", "Be", "Be", "Be", "Be", "Be", "Be", "Be", "Be", "Te", "Te", "Te", "Te", "Te", "Te", "Te", "Te", "Te", "Te", "Be", "Be", "Be", "Be", "Be", "Te", "Te", "Te", "Te", "Te", "Be", "Be", "Be", "Be", "Be", "Te", "Te", "Te", "Te", "Te", "Be", "Be", "Be", "Be", "Be", "Te", "Te", "Te", "Te", "Te", "Be", "Be", "Be", "Be", "Be", "Te", "Te", "Te", "Te", "Te", "Be", "Be", "Be", "Be", "Be", "Te", "Te", "Te", "Te", "Te", "Be", "Be", "Be", "Be", "Be", "Te", "Te", "Te", "Te", "Te", "Be", "Be", "Be", "Be", "Be", "Te", "Te", "Te", "Te", "Te", "Be", "Be", "Be", "Be", "Be", "Be", "Be", "Be", "Be", "Be", "Te", "Te", "Te", "Te", "Te", "Te", "Te", "Te", "Te", "Te", "Te", "Te", "Be", "Be", "Ni", "Be", "Be", "Ni", "Ni", "Nb", "Nb", "Ni", "Ni", "Be", "Ni", "Ni", "Ni", "Ni", "Ni", "Ni", "Ni", "Ni", "Ni", "Ni", "Nb", "Nb", "Nb", "Ni", "Ni", "Ni", "Ni", "Ni", "Ni", "Nb", "Nb", "Nb", "Ni", "Ni", "Ni", "Ni", "Ni", "Ni", "Ni", "Ni", "Ni", "Ni", "Ni", "Ni", "Nb", "Nb", "Nb", "Ni", "Ni", "Ni", "Ni", "Ni", "Ni", "Nb", "Nb", "Nb", "Ni", "Ni", "Ni", "Ni", "Ni", "Ni", "Ni", "Ni", "Ni", "Ni", "Ni", "Ni", "Nb", "Nb", "Nb", "Ni", "Ni", "Ni", "Ni", "Ni", "Ni", "Nb", "Nb", "Nb", "Ni", "Ni", "Ni", "Ni", "Ni", "Ni"], "cartesian_positions_angstrom": [[-5.168, 3.597, -15.81], [-7.86, -2.052, -15.697], [-10.5, -7.733, -15.754], [-8.156, -6.653, -15.581], [-5.489, -1.001, -15.579], [-14.842, -6.69, -15.594], [-6.806, -4.464, -15.056], [-13.55, -4.452, -15.103], [-4.127, 1.206, -15.091], [-1.77, 2.358, -15.057], [-11.066, -3.313, -15.013], [-4.47, -3.262, -14.966], [-12.527, -6.791, -14.564], [-3.098, -1.074, -14.548], [-7.39, 0.144, -14.349], [-0.771, 0.105, -14.379], [-10.163, -5.614, -14.352], [-9.884, -1.158, -14.204], [-6.126, 2.248, -13.957], [-11.515, -9.012, -13.811], [-8.766, -3.43, -13.763], [-3.678, 3.288, -13.736], [-6.355, -2.279, -13.682], [-8.944, -8.04, -13.72], [-5.049, -0.066, -13.235], [-14.441, -5.878, -13.205], [-12.168, -4.696, -13.071], [-13.653, -8.173, -13.095], [-5.38, -4.588, -12.902], [-2.646, 1.092, -12.929], [-10.859, -2.959, -12.917], [-7.881, -5.93, -12.628], [-4.061, -2.319, -12.567], [-14.007, -3.796, -12.332], [-4.799, 1.911, -12.311], [-8.176, -1.436, -12.151], [-11.745, -6.981, -12.06], [-4.541, 4.579, -11.844], [-10.083, -4.114, -10.069], [-2.018, 1.532, -10.05], [-5.943, -4.223, -10.05], [-5.948, 1.334, -10.038], [-8.026, -5.423, -9.96], [-14.002, -4.266, -9.928], [-8.024, -0.022, -9.936], [-11.967, -5.589, -9.846], [-0.038, 0.12, -9.777], [-3.923, 0.237, -9.566], [-10.028, -2.823, -8.016], [-5.991, -2.859, -8.023], [-5.963, 2.783, -8.016], [-2.011, 2.857, -7.99], [-9.979, -8.452, -7.98], [-8.011, -7.024, -8.065], [-7.99, -1.451, -7.992], [-12.0, -7.094, -7.97], [-3.964, -1.491, -7.972], [-4.015, 4.234, -7.948], [-10.006, -4.245, -6.004], [-6.004, -4.245, -6.004], [-6.004, 1.415, -6.004], [-2.001, 1.415, -6.004], [-14.008, -4.245, -6.004], [-8.005, 0.0, -6.004], [-4.002, 0.0, -6.004], [0.0, 0.0, -6.004], [-12.007, -5.66, -6.004], [-8.005, -5.66, -6.004], [-8.005, -1.415, -4.002], [-4.002, -1.415, -4.002], [-4.002, 4.245, -4.002], [-12.007, -7.075, -4.002], [-8.005, -7.075, -4.002], [-6.004, 2.83, -4.002], [-2.001, 2.83, -4.002], [-10.006, -8.49, -4.002], [-10.006, -2.83, -4.002], [-6.004, -2.83, -4.002], [-6.004, 1.415, -2.001], [-2.001, 1.415, -2.001], [-14.008, -4.245, -2.001], [-10.006, -4.245, -2.001], [-6.004, -4.245, -2.001], [0.0, 0.0, -2.001], [-12.007, -5.66, -2.001], [-8.005, -5.66, -2.001], [-8.005, 0.0, -2.001], [-4.002, 0.0, -2.001], [-4.002, 4.245, 0.0], [-12.007, -7.075, 0.0], [-8.005, -7.075, 0.0], [-8.005, -1.415, 0.0], [-4.002, -1.415, 0.0], [-10.006, -8.49, 0.0], [-10.006, -2.83, 0.0], [-6.004, -2.83, 0.0], [-6.004, 2.83, 0.0], [-2.001, 2.83, 0.0], [-14.008, -4.245, 2.001], [-10.006, -4.245, 2.001], [-6.004, -4.245, 2.001], [-6.004, 1.415, 2.001], [-2.001, 1.415, 2.001], [-8.005, -5.66, 2.001], [-8.005, 0.0, 2.001], [-4.002, 0.0, 2.001], [0.0, 0.0, 2.001], [-12.007, -5.66, 2.001], [-8.005, -7.075, 4.002], [-8.005, -1.415, 4.002], [-4.002, -1.415, 4.002], [-4.002, 4.245, 4.002], [-12.007, -7.075, 4.002], [-6.004, -2.83, 4.002], [-6.004, 2.83, 4.002], [-2.001, 2.83, 4.002], [-10.006, -8.49, 4.002], [-10.006, -2.83, 4.002], [-6.004, -4.245, 6.004], [-6.004, 1.415, 6.004], [-2.001, 1.415, 6.004], [-14.008, -4.245, 6.004], [-10.006, -4.245, 6.004], [-4.002, 0.0, 6.004], [0.0, 0.0, 6.004], [-12.007, -5.66, 6.004], [-8.005, -5.66, 6.004], [-8.005, 0.0, 6.004], [-8.008, -7.097, 7.993], [-8.005, -1.432, 7.999], [-12.008, -7.1, 7.997], [-4.001, -1.438, 8.0], [-4.001, 4.221, 7.998], [-6.004, -2.851, 8.048], [-10.007, -2.85, 8.043], [-10.005, -8.518, 8.051], [-2.001, 2.801, 8.053], [-6.002, 2.8, 8.061], [-8.011, -5.283, 9.523], [-12.0, -10.945, 9.533], [-12.01, -5.294, 9.541], [-8.006, 0.364, 9.557], [-4.004, 0.364, 9.55], [-6.012, -4.156, 10.134], [-10.012, -4.151, 10.124], [-14.002, -4.153, 10.141], [-1.998, 1.496, 10.139], [-6.004, 1.498, 10.155], [-8.464, -0.632, 13.281], [-4.365, -1.882, 13.348], [-11.637, -6.743, 13.446], [-11.737, -10.816, 13.723], [-8.262, -4.197, 13.769], [-2.932, 2.564, 14.102], [-12.028, -2.3, 14.032], [-5.99, -0.24, 14.424], [-6.487, -2.584, 14.51], [-6.563, -5.782, 14.785], [-10.39, -9.118, 14.836], [-5.168, 2.122, 14.925], [-3.929, 0.11, 14.965], [-13.422, -5.688, 14.897], [-10.928, -4.638, 15.077], [-8.342, 1.385, 15.11], [-12.482, -8.286, 15.33], [-9.562, -2.402, 15.377], [-1.556, 0.828, 15.523], [-2.917, -2.303, 15.507], [-4.578, 4.322, 15.583], [-10.004, -7.058, 15.553], [-7.49, -1.085, 15.685], [-8.619, -4.85, 16.157], [-6.114, 0.903, 16.265], [-11.33, -10.508, 16.228], [-6.358, -3.713, 16.384], [-12.951, -3.754, 16.389], [-3.57, 1.904, 16.498], [-5.008, -1.464, 16.745], [-11.6, -1.484, 16.822], [-14.285, -7.209, 16.832], [-11.958, -6.026, 16.924], [-9.358, -0.272, 16.99], [-2.581, -0.368, 17.008], [-10.65, -3.841, 17.429], [-13.287, -9.504, 17.502], [-8.018, 1.883, 17.523], [-10.988, -8.323, 17.582], [-5.568, 3.04, 17.61], [-8.313, -2.593, 17.615], [-9.646, -6.121, 17.95], [-4.276, 5.207, 18.058], [-6.993, -0.424, 18.072], [-13.936, -5.04, 18.268], [-7.309, -5.01, 18.274], [-4.596, 0.615, 18.285], [-12.629, -2.866, 18.703], [-5.97, -2.831, 18.729], [-3.26, 2.788, 18.782], [-10.285, -1.784, 18.964], [-3.606, -1.77, 18.957], [-12.941, -7.451, 18.955], [-11.604, -5.258, 19.393], [-8.958, 0.426, 19.427], [-2.266, 0.406, 19.447], [-9.265, -4.059, 19.518], [-6.566, 1.61, 19.544], [-11.914, -9.72, 19.568], [-7.951, -1.888, 20.042], [-5.271, 3.761, 20.084], [-10.62, -7.568, 20.027], [-5.569, -0.706, 20.192], [-14.931, -6.371, 20.196], [-8.269, -6.371, 20.164], [-6.944, -4.148, 20.598], [-4.244, 1.5, 20.655], [-13.598, -4.162, 20.599], [-11.258, -3.103, 20.819], [-4.566, -3.083, 20.828], [-1.901, 2.573, 20.881], [-9.926, -0.953, 21.327], [-3.226, -0.949, 21.377], [-12.587, -6.624, 21.32], [-7.549, 0.131, 21.556], [-0.885, 0.124, 21.605], [-10.233, -5.537, 21.529], [-8.908, -3.323, 21.974], [-6.232, 2.322, 22.014], [-11.571, -9.006, 22.022], [-6.544, -2.137, 22.117], [-3.855, 3.524, 22.182], [-9.213, -7.809, 22.107], [-5.226, 0.008, 22.664], [-14.58, -5.662, 22.677], [-7.907, -5.65, 22.608], [-2.853, 1.204, 22.806], [-12.21, -4.464, 22.739], [-5.538, -4.452, 22.723], [-4.226, -2.284, 23.231], [-13.54, -7.915, 23.27], [-10.89, -2.275, 23.183], [-8.524, -1.176, 23.424], [-1.822, -1.2, 23.51], [-11.194, -6.834, 23.381]]}}, {"contact_face": "(110)", "contact_strains_percent": [2.4, -0.8], "area_angstrom2": 90.6, "formula": "Be49Nb24Ni84Te52", "electron_barrier_eV": 1.67, "hole_barrier_eV": 0.74, "interface_energy_J_per_m2": 1.39, "k_mesh": [4, 2, 1], "largest_force_eV_per_angstrom": 0.052, "relaxation_settled": true, "thickest_mixed_layer_angstrom": 0.0, "contact_atoms": 108, "contact_atoms_over_3.6_angstrom_from_the_semiconductors": 66, "structure_from_the_learned_potential": {"lattice_angstrom": [[8.005, 0.0, 0.0], [0.0, 11.32, 0.0], [-2.765, -0.035, 39.832]], "species": ["Ni", "Ni", "Ni", "Ni", "Ni", "Ni", "Ni", "Ni", "Ni", "Ni", "Ni", "Ni", "Nb", "Nb", "Nb", "Nb", "Nb", "Nb", "Ni", "Ni", "Ni", "Ni", "Ni", "Ni", "Ni", "Ni", "Ni", "Ni", "Ni", "Ni", "Be", "Be", "Te", "Te", "Te", "Te", "Te", "Te", "Te", "Te", "Be", "Be", "Be", "Be", "Be", "Be", "Be", "Be", "Te", "Te", "Te", "Te", "Te", "Te", "Te", "Te", "Be", "Be", "Be", "Be", "Te", "Te", "Te", "Te", "Be", "Be", "Be", "Be", "Te", "Te", "Te", "Te", "Be", "Be", "Be", "Be", "Te", "Te", "Te", "Te", "Be", "Be", "Be", "Be", "Te", "Te", "Te", "Te", "Be", "Be", "Be", "Be", "Te", "Te", "Te", "Te", "Be", "Be", "Be", "Be", "Te", "Te", "Te", "Te", "Be", "Be", "Be", "Be", "Te", "Te", "Te", "Te", "Be", "Be", "Be", "Be", "Be", "Be", "Be", "Be", "Te", "Te", "Te", "Te", "Te", "Te", "Te", "Te", "Be", "Be", "Be", "Ni", "Ni", "Ni", "Ni", "Ni", "Ni", "Ni", "Ni", "Ni", "Ni", "Ni", "Ni", "Ni", "Ni", "Ni", "Ni", "Ni", "Ni", "Nb", "Nb", "Nb", "Nb", "Nb", "Nb", "Ni", "Ni", "Ni", "Ni", "Ni", "Ni", "Ni", "Ni", "Ni", "Ni", "Ni", "Ni", "Ni", "Ni", "Ni", "Ni", "Ni", "Ni", "Nb", "Nb", "Nb", "Nb", "Nb", "Nb", "Ni", "Ni", "Ni", "Ni", "Ni", "Ni", "Ni", "Ni", "Ni", "Ni", "Ni", "Ni", "Ni", "Ni", "Ni", "Ni", "Ni", "Ni", "Nb", "Nb", "Nb", "Nb", "Nb", "Nb", "Ni", "Ni", "Ni", "Ni", "Ni", "Ni"], "cartesian_positions_angstrom": [[3.229, 8.279, -16.356], [4.263, 1.206, -16.33], [0.578, 0.724, -16.302], [1.553, 4.952, -16.292], [5.903, 4.494, -16.278], [6.915, 8.799, -16.272], [1.2, 9.491, -15.52], [4.729, 10.17, -15.514], [7.341, 6.42, -15.49], [3.816, 5.624, -15.482], [2.012, 2.654, -15.465], [6.51, 1.904, -15.41], [5.19, 7.68, -14.818], [2.572, 0.269, -14.78], [1.738, 6.994, -14.768], [7.823, 3.977, -14.719], [4.412, 3.174, -14.705], [7.128, 10.824, -14.629], [3.145, 8.961, -13.961], [0.455, 1.561, -13.884], [4.95, 0.79, -13.881], [7.681, 8.357, -13.819], [5.801, 5.385, -13.829], [2.224, 4.595, -13.804], [1.267, 10.307, -13.189], [5.443, 9.518, -13.18], [0.112, 6.105, -13.115], [3.674, 6.676, -13.097], [2.79, 2.178, -13.074], [6.319, 2.777, -12.953], [1.583, 8.06, -12.469], [6.176, 7.334, -12.469], [3.556, 10.796, -12.174], [4.221, 4.316, -12.101], [0.397, 3.944, -11.961], [7.386, 9.991, -11.757], [5.971, 1.569, -10.113], [2.031, 7.097, -10.137], [1.939, 1.495, -9.958], [6.061, 6.941, -10.03], [0.101, 5.604, -9.964], [4.027, 5.65, -9.94], [3.968, 0.237, -9.786], [7.914, 0.191, -9.744], [5.992, 2.837, -8.025], [2.023, 8.483, -8.038], [6.026, 8.463, -8.026], [1.978, 2.832, -7.967], [4.029, 9.883, -8.041], [3.977, 4.236, -7.987], [0.006, 9.879, -7.976], [8.009, 4.238, -7.969], [6.004, 7.075, -6.004], [6.004, 1.415, -6.004], [2.001, 7.075, -6.004], [2.001, 1.415, -6.004], [0.0, 0.0, -6.004], [0.0, 5.66, -6.004], [4.002, 0.0, -6.004], [4.002, 5.66, -6.004], [0.0, 9.905, -4.002], [0.0, 4.245, -4.002], [4.002, 9.905, -4.002], [4.002, 4.245, -4.002], [2.001, 2.83, -4.002], [2.001, 8.49, -4.002], [6.004, 2.83, -4.002], [6.004, 8.49, -4.002], [2.001, 1.415, -2.001], [2.001, 7.075, -2.001], [6.004, 1.415, -2.001], [6.004, 7.075, -2.001], [4.002, 5.66, -2.001], [4.002, 0.0, -2.001], [0.0, 5.66, -2.001], [0.0, 0.0, -2.001], [4.002, 4.245, 0.0], [4.002, 9.905, 0.0], [0.0, 4.245, 0.0], [0.0, 9.905, 0.0], [6.004, 8.49, 0.0], [6.004, 2.83, 0.0], [2.001, 8.49, 0.0], [2.001, 2.83, 0.0], [6.004, 7.075, 2.001], [6.004, 1.415, 2.001], [2.001, 7.075, 2.001], [2.001, 1.415, 2.001], [0.0, 0.0, 2.001], [0.0, 5.66, 2.001], [4.002, 0.0, 2.001], [4.002, 5.66, 2.001], [0.0, 9.905, 4.002], [0.0, 4.245, 4.002], [4.002, 9.905, 4.002], [4.002, 4.245, 4.002], [2.001, 2.83, 4.002], [2.001, 8.49, 4.002], [6.004, 2.83, 4.002], [6.004, 8.49, 4.002], [2.001, 1.415, 6.004], [2.001, 7.075, 6.004], [6.004, 1.415, 6.004], [6.004, 7.075, 6.004], [4.002, 5.66, 6.004], [4.002, 0.0, 6.004], [0.0, 5.66, 6.004], [0.0, 0.0, 6.004], [7.993, 9.887, 7.925], [3.981, 9.909, 7.984], [4.012, 4.229, 8.011], [0.004, 4.204, 8.032], [5.958, 8.507, 7.962], [1.985, 8.487, 8.003], [2.038, 2.827, 8.035], [6.004, 2.816, 8.056], [0.094, 0.151, 9.714], [7.904, 5.857, 9.773], [3.946, 5.787, 9.847], [4.078, 11.303, 9.947], [5.915, 7.164, 9.961], [1.937, 7.129, 10.066], [2.114, 1.459, 10.103], [6.06, 1.399, 10.18], [0.343, 10.114, 11.703], [4.323, 9.594, 12.056], [3.746, 4.616, 12.226], [7.507, 5.108, 12.259], [1.379, 8.224, 12.75], [1.753, 1.683, 12.709], [6.336, 0.881, 12.766], [1.641, 6.07, 13.094], [5.238, 6.564, 13.111], [7.695, 2.728, 13.143], [4.103, 2.214, 13.145], [2.318, 10.474, 13.178], [6.548, 9.751, 13.214], [7.479, 7.352, 13.765], [3.217, 7.925, 13.799], [0.242, 0.39, 13.797], [2.013, 3.604, 13.818], [5.678, 4.139, 13.85], [4.624, 11.267, 13.891], [3.494, 5.566, 14.672], [0.668, 9.335, 14.673], [2.557, 1.067, 14.692], [6.059, 1.779, 14.71], [7.993, 4.822, 14.724], [5.325, 8.511, 14.761], [1.367, 6.938, 15.414], [0.5, 2.37, 15.436], [3.964, 3.11, 15.454], [5.872, 6.146, 15.487], [3.151, 9.9, 15.482], [6.598, 10.715, 15.5], [1.012, 11.269, 16.242], [1.894, 4.458, 16.25], [6.38, 3.732, 16.26], [7.236, 8.193, 16.258], [3.703, 7.49, 16.281], [4.496, 0.667, 16.286], [2.456, 1.879, 17.082], [5.142, 9.414, 17.087], [7.842, 5.652, 17.07], [6.814, 1.398, 17.093], [1.488, 8.93, 17.066], [4.162, 5.156, 17.072], [4.758, 2.603, 17.889], [7.432, 10.138, 17.893], [2.1, 6.37, 17.893], [2.915, 10.85, 17.89], [5.604, 7.073, 17.897], [0.267, 3.306, 17.89], [5.332, 11.448, 18.692], [-0.005, 7.67, 18.688], [2.664, 3.904, 18.684], [6.134, 4.664, 18.683], [0.789, 0.891, 18.685], [3.455, 8.438, 18.698], [3.199, 1.49, 19.481], [5.866, 9.032, 19.487], [0.528, 5.257, 19.484], [6.697, 2.203, 19.486], [1.36, 9.744, 19.484], [4.03, 5.968, 19.485], [4.639, 3.411, 20.298], [7.309, 10.959, 20.296], [1.966, 7.179, 20.297], [0.988, 2.913, 20.302], [3.654, 10.473, 20.301], [6.321, 6.684, 20.302], [6.928, 4.121, 21.122], [1.607, 0.361, 21.105], [4.262, 7.903, 21.117], [5.094, 1.07, 21.118], [7.762, 8.612, 21.106], [2.421, 4.827, 21.115], [7.502, 1.662, 21.909], [2.18, 9.216, 21.907], [4.831, 5.423, 21.916], [0.282, 6.186, 21.914], [2.97, 2.427, 21.918], [5.627, 9.983, 21.914], [5.353, 3.014, 22.718], [0.047, 10.576, 22.686], [2.698, 6.777, 22.668], [0.858, 3.711, 22.711], [3.547, 11.28, 22.735], [6.182, 7.515, 22.69]]}, "structure_relaxed_in_r2scan": {"lattice_angstrom": [[8.005, 0.0, 0.0], [0.0, 11.32, 0.0], [-2.733, -0.014, 39.856]], "species": ["Ni", "Ni", "Ni", "Ni", "Ni", "Ni", "Ni", "Ni", "Ni", "Ni", "Ni", "Ni", "Nb", "Nb", "Nb", "Nb", "Nb", "Nb", "Ni", "Ni", "Ni", "Ni", "Ni", "Ni", "Ni", "Ni", "Ni", "Ni", "Ni", "Ni", "Be", "Be", "Te", "Te", "Te", "Te", "Te", "Te", "Te", "Te", "Be", "Be", "Be", "Be", "Be", "Be", "Be", "Be", "Te", "Te", "Te", "Te", "Te", "Te", "Te", "Te", "Be", "Be", "Be", "Be", "Te", "Te", "Te", "Te", "Be", "Be", "Be", "Be", "Te", "Te", "Te", "Te", "Be", "Be", "Be", "Be", "Te", "Te", "Te", "Te", "Be", "Be", "Be", "Be", "Te", "Te", "Te", "Te", "Be", "Be", "Be", "Be", "Te", "Te", "Te", "Te", "Be", "Be", "Be", "Be", "Te", "Te", "Te", "Te", "Be", "Be", "Be", "Be", "Te", "Te", "Te", "Te", "Be", "Be", "Be", "Be", "Be", "Be", "Be", "Be", "Te", "Te", "Te", "Te", "Te", "Te", "Te", "Te", "Be", "Be", "Be", "Ni", "Ni", "Ni", "Ni", "Ni", "Ni", "Ni", "Ni", "Ni", "Ni", "Ni", "Ni", "Ni", "Ni", "Ni", "Ni", "Ni", "Ni", "Nb", "Nb", "Nb", "Nb", "Nb", "Nb", "Ni", "Ni", "Ni", "Ni", "Ni", "Ni", "Ni", "Ni", "Ni", "Ni", "Ni", "Ni", "Ni", "Ni", "Ni", "Ni", "Ni", "Ni", "Nb", "Nb", "Nb", "Nb", "Nb", "Nb", "Ni", "Ni", "Ni", "Ni", "Ni", "Ni", "Ni", "Ni", "Ni", "Ni", "Ni", "Ni", "Ni", "Ni", "Ni", "Ni", "Ni", "Ni", "Nb", "Nb", "Nb", "Nb", "Nb", "Nb", "Ni", "Ni", "Ni", "Ni", "Ni", "Ni"], "cartesian_positions_angstrom": [[3.222, 8.266, -16.376], [4.232, 1.198, -16.361], [0.565, 0.714, -16.32], [1.54, 4.944, -16.314], [5.892, 4.469, -16.308], [6.908, 8.772, -16.294], [1.202, 9.484, -15.541], [4.724, 10.154, -15.539], [7.343, 6.408, -15.516], [3.806, 5.62, -15.496], [2.016, 2.65, -15.505], [6.5, 1.903, -15.471], [5.175, 7.684, -14.837], [2.559, 0.247, -14.824], [1.738, 6.985, -14.788], [7.819, 3.975, -14.736], [4.404, 3.154, -14.732], [7.114, 10.808, -14.661], [3.164, 8.957, -13.961], [0.44, 1.552, -13.919], [4.947, 0.763, -13.924], [7.674, 8.352, -13.824], [5.78, 5.395, -13.867], [2.221, 4.557, -13.788], [1.296, 10.254, -13.188], [5.434, 9.526, -13.163], [0.117, 6.08, -13.13], [3.671, 6.684, -13.092], [2.821, 2.108, -13.07], [6.335, 2.801, -13.036], [1.618, 8.019, -12.48], [6.194, 7.308, -12.489], [3.563, 10.852, -12.19], [4.252, 4.359, -12.121], [0.436, 3.916, -11.964], [7.395, 10.024, -11.788], [5.96, 1.574, -10.066], [2.03, 7.109, -10.126], [1.941, 1.499, -9.917], [6.07, 6.966, -10.027], [0.098, 5.61, -9.99], [4.03, 5.679, -9.936], [3.966, 0.233, -9.776], [7.912, 0.207, -9.736], [5.995, 2.847, -8.002], [2.016, 8.484, -8.036], [6.027, 8.468, -8.027], [1.98, 2.855, -7.945], [4.025, 9.883, -8.034], [3.983, 4.249, -7.984], [0.001, 9.886, -7.976], [8.008, 4.252, -7.977], [6.004, 7.075, -6.004], [6.004, 1.415, -6.004], [2.001, 7.075, -6.004], [2.001, 1.415, -6.004], [0.0, 0.0, -6.004], [0.0, 5.66, -6.004], [4.002, 0.0, -6.004], [4.002, 5.66, -6.004], [0.0, 9.905, -4.002], [0.0, 4.245, -4.002], [4.002, 9.905, -4.002], [4.002, 4.245, -4.002], [2.001, 2.83, -4.002], [2.001, 8.49, -4.002], [6.004, 2.83, -4.002], [6.004, 8.49, -4.002], [2.001, 1.415, -2.001], [2.001, 7.075, -2.001], [6.004, 1.415, -2.001], [6.004, 7.075, -2.001], [4.002, 5.66, -2.001], [4.002, 0.0, -2.001], [0.0, 5.66, -2.001], [0.0, 0.0, -2.001], [4.002, 4.245, 0.0], [4.002, 9.905, 0.0], [0.0, 4.245, 0.0], [0.0, 9.905, 0.0], [6.004, 8.49, 0.0], [6.004, 2.83, 0.0], [2.001, 8.49, 0.0], [2.001, 2.83, 0.0], [6.004, 7.075, 2.001], [6.004, 1.415, 2.001], [2.001, 7.075, 2.001], [2.001, 1.415, 2.001], [0.0, 0.0, 2.001], [0.0, 5.66, 2.001], [4.002, 0.0, 2.001], [4.002, 5.66, 2.001], [0.0, 9.905, 4.002], [0.0, 4.245, 4.002], [4.002, 9.905, 4.002], [4.002, 4.245, 4.002], [2.001, 2.83, 4.002], [2.001, 8.49, 4.002], [6.004, 2.83, 4.002], [6.004, 8.49, 4.002], [2.001, 1.415, 6.004], [2.001, 7.075, 6.004], [6.004, 1.415, 6.004], [6.004, 7.075, 6.004], [4.002, 5.66, 6.004], [4.002, 0.0, 6.004], [0.0, 5.66, 6.004], [0.0, 0.0, 6.004], [8.001, 9.895, 7.929], [3.988, 9.909, 7.991], [4.01, 4.226, 8.001], [0.004, 4.207, 8.024], [5.972, 8.51, 7.96], [1.995, 8.489, 8.001], [2.034, 2.827, 8.033], [6.002, 2.816, 8.054], [0.077, 0.157, 9.732], [7.931, 5.846, 9.781], [3.973, 5.774, 9.848], [4.058, 11.315, 9.96], [5.936, 7.152, 9.944], [1.963, 7.107, 10.03], [2.089, 1.46, 10.083], [6.043, 1.403, 10.156], [0.332, 10.073, 11.683], [4.325, 9.592, 12.082], [3.74, 4.609, 12.24], [7.486, 5.112, 12.288], [1.361, 8.232, 12.822], [1.745, 1.7, 12.741], [6.328, 0.885, 12.794], [1.638, 6.071, 13.09], [5.238, 6.583, 13.103], [7.693, 2.733, 13.163], [4.099, 2.191, 13.15], [2.296, 10.459, 13.181], [6.564, 9.715, 13.23], [7.476, 7.349, 13.792], [3.227, 7.902, 13.816], [0.243, 0.37, 13.798], [2.003, 3.615, 13.844], [5.642, 4.154, 13.87], [4.617, 11.267, 13.902], [3.496, 5.563, 14.679], [0.665, 9.334, 14.699], [2.562, 1.052, 14.705], [6.065, 1.785, 14.724], [7.992, 4.832, 14.728], [5.32, 8.531, 14.778], [1.358, 6.926, 15.432], [0.502, 2.37, 15.453], [3.957, 3.104, 15.458], [5.86, 6.153, 15.492], [3.17, 9.886, 15.492], [6.602, 10.727, 15.501], [1.007, 11.269, 16.26], [1.887, 4.447, 16.276], [6.365, 3.733, 16.276], [7.227, 8.183, 16.281], [3.689, 7.487, 16.304], [4.49, 0.653, 16.303], [2.455, 1.878, 17.093], [5.136, 9.427, 17.104], [7.838, 5.647, 17.08], [6.815, 1.404, 17.109], [1.486, 8.926, 17.077], [4.158, 5.152, 17.08], [4.761, 2.61, 17.886], [7.433, 10.142, 17.893], [2.102, 6.37, 17.902], [2.913, 10.851, 17.889], [5.609, 7.082, 17.899], [0.276, 3.312, 17.893], [5.337, 11.449, 18.693], [0.007, 7.666, 18.696], [2.676, 3.904, 18.687], [6.133, 4.675, 18.677], [0.786, 0.899, 18.684], [3.453, 8.449, 18.703], [3.196, 1.491, 19.483], [5.865, 9.034, 19.497], [0.526, 5.26, 19.494], [6.698, 2.207, 19.488], [1.36, 9.746, 19.492], [4.032, 5.976, 19.492], [4.644, 3.41, 20.296], [7.307, 10.963, 20.295], [1.97, 7.181, 20.306], [0.99, 2.915, 20.297], [3.657, 10.483, 20.299], [6.325, 6.69, 20.302], [6.931, 4.124, 21.115], [1.608, 0.364, 21.096], [4.269, 7.901, 21.12], [5.106, 1.078, 21.113], [7.772, 8.617, 21.106], [2.434, 4.832, 21.109], [7.511, 1.664, 21.909], [2.2, 9.212, 21.91], [4.843, 5.428, 21.915], [0.284, 6.189, 21.917], [2.969, 2.432, 21.909], [5.626, 9.987, 21.915], [5.348, 3.027, 22.722], [0.048, 10.58, 22.677], [2.694, 6.777, 22.68], [0.87, 3.718, 22.709], [3.559, 11.283, 22.729], [6.2, 7.513, 22.694]]}}, {"contact_face": "(001)", "contact_strains_percent": [5.3, 0.7], "area_angstrom2": 90.6, "formula": "Be51Nb24Ni72Te57", "electron_barrier_eV": 1.79, "hole_barrier_eV": 0.62, "interface_energy_J_per_m2": 1.22, "k_mesh": [4, 2, 1], "largest_force_eV_per_angstrom": 0.063, "relaxation_settled": true, "thickest_mixed_layer_angstrom": 0.0, "contact_atoms": 96, "contact_atoms_over_3.6_angstrom_from_the_semiconductors": 65, "structure_from_the_learned_potential": {"lattice_angstrom": [[4.002, 5.66, 0.0], [-12.007, 5.66, 0.0], [-1.112, 3.067, 41.843]], "species": ["Ni", "Ni", "Ni", "Ni", "Ni", "Ni", "Ni", "Ni", "Ni", "Ni", "Ni", "Ni", "Nb", "Nb", "Nb", "Nb", "Nb", "Nb", "Nb", "Ni", "Nb", "Ni", "Ni", "Ni", "Ni", "Ni", "Ni", "Ni", "Ni", "Ni", "Ni", "Ni", "Be", "Te", "Te", "Te", "Te", "Te", "Te", "Te", "Be", "Te", "Te", "Be", "Be", "Be", "Te", "Te", "Be", "Te", "Be", "Te", "Be", "Be", "Be", "Be", "Be", "Be", "Te", "Te", "Te", "Te", "Te", "Te", "Te", "Te", "Be", "Be", "Be", "Be", "Te", "Te", "Te", "Te", "Be", "Be", "Be", "Be", "Te", "Te", "Te", "Te", "Be", "Be", "Be", "Be", "Te", "Te", "Te", "Te", "Be", "Be", "Be", "Be", "Te", "Te", "Te", "Te", "Be", "Be", "Be", "Be", "Te", "Te", "Te", "Te", "Be", "Be", "Be", "Be", "Te", "Te", "Te", "Te", "Be", "Be", "Be", "Be", "Te", "Te", "Te", "Te", "Be", "Be", "Be", "Be", "Be", "Be", "Be", "Be", "Te", "Te", "Te", "Te", "Te", "Te", "Te", "Te", "Be", "Be", "Ni", "Ni", "Ni", "Ni", "Ni", "Ni", "Ni", "Ni", "Ni", "Nb", "Nb", "Nb", "Ni", "Ni", "Nb", "Ni", "Nb", "Nb", "Nb", "Nb", "Ni", "Ni", "Ni", "Ni", "Ni", "Ni", "Ni", "Ni", "Ni", "Ni", "Ni", "Ni", "Ni", "Ni", "Ni", "Ni", "Ni", "Ni", "Ni", "Ni", "Ni", "Ni", "Ni", "Ni", "Nb", "Nb", "Nb", "Nb", "Nb", "Nb", "Nb", "Nb", "Ni", "Ni", "Ni", "Ni", "Ni", "Ni", "Ni", "Ni", "Ni", "Ni", "Ni", "Ni"], "cartesian_positions_angstrom": [[-8.062, 10.33, -19.45], [-9.53, 5.403, -19.431], [-1.051, 3.28, -19.47], [-3.537, 2.593, -19.431], [-7.03, 6.114, -19.355], [1.452, 3.986, -19.419], [-4.554, 6.831, -19.36], [-2.021, 7.551, -19.367], [0.717, 1.515, -18.7], [-6.281, 8.544, -18.645], [-5.3, 4.353, -18.644], [-0.274, 5.777, -18.669], [-8.778, 7.872, -18.61], [2.221, 6.454, -18.65], [-3.791, 9.305, -18.559], [-2.798, 5.089, -18.617], [-6.785, 10.691, -17.35], [0.14, 3.631, -17.323], [-0.726, 7.894, -17.223], [-8.243, 5.757, -17.122], [-5.778, 6.454, -17.128], [-2.259, 2.979, -17.279], [-3.371, 7.185, -17.151], [-9.23, 9.997, -17.171], [-10.081, 7.548, -16.498], [-4.017, 4.665, -16.492], [-0.513, 1.118, -16.496], [-1.551, 5.461, -16.484], [-6.493, 3.962, -16.427], [0.943, 6.048, -16.468], [-7.546, 8.354, -16.372], [-5.042, 9.025, -16.294], [-8.081, 10.381, -15.178], [-9.526, 5.645, -14.929], [1.599, 3.934, -14.972], [-2.293, 7.466, -14.929], [-2.204, 2.304, -14.963], [-6.115, 7.423, -14.484], [-4.007, 4.358, -12.165], [-7.979, 9.985, -12.161], [-5.974, 8.547, -12.068], [-0.04, 4.375, -11.978], [-7.958, 4.259, -12.076], [-2.05, 3.203, -11.533], [1.994, 3.231, -11.529], [-5.958, 3.156, -11.557], [-9.978, 7.063, -10.018], [-1.994, 1.409, -9.982], [-7.979, 11.334, -10.082], [-6.015, 7.08, -10.092], [-4.028, 5.654, -10.071], [-2.001, 7.064, -9.962], [-7.978, 5.612, -10.056], [-0.004, 5.681, -9.938], [-9.991, 8.486, -7.995], [-6.0, 8.478, -8.044], [-2.001, 2.845, -7.977], [-2.008, 8.506, -7.976], [-7.995, 9.916, -8.044], [-4.006, 4.257, -8.02], [-8.008, 4.25, -8.005], [0.013, 4.236, -7.973], [-6.004, 7.075, -6.004], [-2.001, 7.075, -6.004], [-10.006, 7.075, -6.004], [-2.001, 1.415, -6.004], [-8.005, 5.66, -6.004], [-4.002, 5.66, -6.004], [0.0, 0.0, -6.004], [0.0, 5.66, -6.004], [-8.005, 4.245, -4.002], [-4.002, 4.245, -4.002], [-8.005, 9.905, -4.002], [0.0, 4.245, -4.002], [-6.004, 8.49, -4.002], [-6.004, 2.83, -4.002], [2.001, 2.83, -4.002], [-2.001, 2.83, -4.002], [-6.004, 7.075, -2.001], [-2.001, 7.075, -2.001], [-10.006, 7.075, -2.001], [-2.001, 1.415, -2.001], [-8.005, 5.66, -2.001], [-4.002, 5.66, -2.001], [0.0, 0.0, -2.001], [0.0, 5.66, -2.001], [-8.005, 4.245, 0.0], [-4.002, 4.245, 0.0], [-8.005, 9.905, 0.0], [0.0, 4.245, 0.0], [-6.004, 8.49, 0.0], [-6.004, 2.83, 0.0], [2.001, 2.83, 0.0], [-2.001, 2.83, 0.0], [-6.004, 7.075, 2.001], [-2.001, 7.075, 2.001], [-10.006, 7.075, 2.001], [-2.001, 1.415, 2.001], [-8.005, 5.66, 2.001], [-4.002, 5.66, 2.001], [0.0, 0.0, 2.001], [0.0, 5.66, 2.001], [-8.005, 4.245, 4.002], [-4.002, 4.245, 4.002], [-8.005, 9.905, 4.002], [0.0, 4.245, 4.002], [-6.004, 8.49, 4.002], [-6.004, 2.83, 4.002], [2.001, 2.83, 4.002], [-2.001, 2.83, 4.002], [-6.004, 7.075, 6.004], [-2.001, 7.075, 6.004], [-10.006, 7.075, 6.004], [-2.001, 1.415, 6.004], [-8.005, 5.66, 6.004], [-4.002, 5.66, 6.004], [0.0, 0.0, 6.004], [0.0, 5.66, 6.004], [-8.03, 4.196, 7.957], [-4.032, 4.212, 7.977], [0.026, 4.244, 7.998], [-7.976, 9.946, 8.043], [-6.035, 8.468, 8.042], [-2.028, 8.452, 8.024], [-1.994, 2.838, 8.004], [-9.96, 8.502, 8.023], [-8.145, 5.68, 9.852], [0.056, 0.316, 9.819], [0.11, 5.796, 9.843], [-4.064, 5.622, 9.927], [-6.094, 6.982, 10.079], [-2.025, 6.971, 10.043], [-1.98, 1.593, 10.063], [-9.937, 7.26, 10.101], [-8.14, 3.97, 11.716], [-4.115, 4.096, 11.955], [0.3, 4.72, 12.175], [-7.889, 10.815, 12.234], [-2.108, 8.21, 12.176], [-6.055, 7.828, 12.42], [-7.099, 5.076, 13.693], [-5.786, 9.834, 13.605], [0.366, 7.016, 13.6], [1.349, 2.824, 13.666], [-1.149, 2.051, 13.658], [-2.16, 6.411, 13.645], [-8.159, 8.916, 13.724], [-4.667, 5.812, 13.68], [-5.38, 3.144, 14.25], [-8.874, 6.659, 14.462], [-3.899, 8.149, 14.382], [2.128, 5.267, 14.375], [-11.324, 6.082, 14.421], [-0.519, 4.568, 14.435], [-2.875, 3.842, 14.444], [-6.376, 7.396, 14.458], [-0.909, 6.736, 15.77], [0.089, 2.462, 15.811], [-5.888, 5.289, 15.838], [-6.907, 9.517, 15.857], [-2.407, 1.72, 15.824], [-9.409, 8.812, 15.866], [-3.405, 6.01, 15.864], [-8.417, 4.56, 15.888], [3.345, 5.636, 16.577], [-10.137, 6.348, 16.611], [-2.662, 8.483, 16.563], [-4.134, 3.524, 16.565], [0.861, 4.938, 16.572], [-7.677, 7.048, 16.623], [-5.114, 7.776, 16.617], [-1.657, 4.245, 16.616], [-1.164, 2.09, 18.006], [-2.156, 6.36, 18.005], [-7.172, 4.93, 18.034], [-8.17, 9.17, 18.037], [0.364, 7.066, 17.994], [-4.636, 5.657, 18.027], [-5.644, 9.894, 18.044], [1.368, 2.817, 18.024], [-0.393, 4.577, 18.723], [-5.401, 3.176, 18.705], [-6.402, 7.416, 18.742], [-11.409, 5.988, 18.735], [2.1, 5.286, 18.831], [-2.903, 3.874, 18.834], [-3.889, 8.129, 18.848], [-8.909, 6.701, 18.88], [-0.895, 6.706, 20.165], [-5.909, 5.292, 20.199], [-6.904, 9.532, 20.218], [0.103, 2.455, 20.178], [-2.405, 1.747, 20.275], [-3.406, 5.999, 20.272], [-8.405, 4.578, 20.341], [-9.394, 8.835, 20.315], [3.361, 5.637, 21.02], [-1.638, 4.23, 20.992], [-2.629, 8.495, 21.009], [-7.648, 7.068, 21.048], [0.848, 4.931, 21.006], [-4.161, 3.515, 21.002], [-5.164, 7.769, 21.023], [-10.162, 6.338, 21.04]]}, "structure_relaxed_in_r2scan": {"lattice_angstrom": [[4.002, 5.66, 0.0], [-12.007, 5.66, 0.0], [-1.115, 3.068, 41.86]], "species": ["Ni", "Ni", "Ni", "Ni", "Ni", "Ni", "Ni", "Ni", "Ni", "Ni", "Ni", "Ni", "Nb", "Nb", "Nb", "Nb", "Nb", "Nb", "Nb", "Ni", "Nb", "Ni", "Ni", "Ni", "Ni", "Ni", "Ni", "Ni", "Ni", "Ni", "Ni", "Ni", "Be", "Te", "Te", "Te", "Te", "Te", "Te", "Te", "Be", "Te", "Te", "Be", "Be", "Be", "Te", "Te", "Be", "Te", "Be", "Te", "Be", "Be", "Be", "Be", "Be", "Be", "Te", "Te", "Te", "Te", "Te", "Te", "Te", "Te", "Be", "Be", "Be", "Be", "Te", "Te", "Te", "Te", "Be", "Be", "Be", "Be", "Te", "Te", "Te", "Te", "Be", "Be", "Be", "Be", "Te", "Te", "Te", "Te", "Be", "Be", "Be", "Be", "Te", "Te", "Te", "Te", "Be", "Be", "Be", "Be", "Te", "Te", "Te", "Te", "Be", "Be", "Be", "Be", "Te", "Te", "Te", "Te", "Be", "Be", "Be", "Be", "Te", "Te", "Te", "Te", "Be", "Be", "Be", "Be", "Be", "Be", "Be", "Be", "Te", "Te", "Te", "Te", "Te", "Te", "Te", "Te", "Be", "Be", "Ni", "Ni", "Ni", "Ni", "Ni", "Ni", "Ni", "Ni", "Ni", "Nb", "Nb", "Nb", "Ni", "Ni", "Nb", "Ni", "Nb", "Nb", "Nb", "Nb", "Ni", "Ni", "Ni", "Ni", "Ni", "Ni", "Ni", "Ni", "Ni", "Ni", "Ni", "Ni", "Ni", "Ni", "Ni", "Ni", "Ni", "Ni", "Ni", "Ni", "Ni", "Ni", "Ni", "Ni", "Nb", "Nb", "Nb", "Nb", "Nb", "Nb", "Nb", "Nb", "Ni", "Ni", "Ni", "Ni", "Ni", "Ni", "Ni", "Ni", "Ni", "Ni", "Ni", "Ni"], "cartesian_positions_angstrom": [[-8.055, 10.316, -19.473], [-9.518, 5.397, -19.448], [-1.05, 3.293, -19.499], [-3.536, 2.597, -19.455], [-7.034, 6.112, -19.357], [1.466, 3.995, -19.442], [-4.55, 6.834, -19.367], [-2.037, 7.55, -19.381], [0.719, 1.52, -18.744], [-6.28, 8.532, -18.672], [-5.29, 4.359, -18.658], [-0.278, 5.785, -18.711], [-8.784, 7.872, -18.634], [2.233, 6.461, -18.672], [-3.779, 9.305, -18.566], [-2.795, 5.081, -18.631], [-6.778, 10.714, -17.398], [0.151, 3.642, -17.376], [-0.752, 7.886, -17.25], [-8.264, 5.778, -17.108], [-5.777, 6.439, -17.147], [-2.253, 2.943, -17.34], [-3.374, 7.179, -17.179], [-9.212, 10.001, -17.209], [-10.101, 7.563, -16.52], [-3.982, 4.631, -16.469], [-0.536, 1.148, -16.522], [-1.535, 5.467, -16.502], [-6.506, 3.938, -16.431], [0.973, 6.079, -16.482], [-7.575, 8.323, -16.398], [-5.102, 9.048, -16.326], [-8.0, 10.304, -15.226], [-9.581, 5.662, -14.931], [1.661, 3.975, -15.026], [-2.37, 7.4, -14.958], [-2.336, 2.489, -15.017], [-6.141, 7.393, -14.492], [-4.005, 4.352, -12.11], [-7.974, 9.982, -12.108], [-5.974, 8.554, -12.027], [-0.027, 4.367, -11.996], [-7.956, 4.253, -12.05], [-2.035, 3.204, -11.504], [1.999, 3.221, -11.5], [-5.96, 3.154, -11.518], [-9.977, 7.054, -9.994], [-1.99, 1.404, -9.97], [-7.979, 11.324, -10.045], [-6.01, 7.075, -10.065], [-4.029, 5.656, -10.037], [-2.0, 7.05, -9.948], [-7.97, 5.613, -10.042], [0.0, 5.676, -9.948], [-9.992, 8.489, -7.987], [-5.999, 8.478, -8.035], [-2.002, 2.842, -7.974], [-2.007, 8.504, -7.972], [-7.993, 9.912, -8.023], [-4.005, 4.257, -8.007], [-8.008, 4.25, -8.0], [0.012, 4.24, -7.979], [-6.004, 7.075, -6.004], [-2.001, 7.075, -6.004], [-10.006, 7.075, -6.004], [-2.001, 1.415, -6.004], [-8.005, 5.66, -6.004], [-4.002, 5.66, -6.004], [0.0, 0.0, -6.004], [0.0, 5.66, -6.004], [-8.005, 4.245, -4.002], [-4.002, 4.245, -4.002], [-8.005, 9.905, -4.002], [0.0, 4.245, -4.002], [-6.004, 8.49, -4.002], [-6.004, 2.83, -4.002], [2.001, 2.83, -4.002], [-2.001, 2.83, -4.002], [-6.004, 7.075, -2.001], [-2.001, 7.075, -2.001], [-10.006, 7.075, -2.001], [-2.001, 1.415, -2.001], [-8.005, 5.66, -2.001], [-4.002, 5.66, -2.001], [0.0, 0.0, -2.001], [0.0, 5.66, -2.001], [-8.005, 4.245, 0.0], [-4.002, 4.245, 0.0], [-8.005, 9.905, 0.0], [0.0, 4.245, 0.0], [-6.004, 8.49, 0.0], [-6.004, 2.83, 0.0], [2.001, 2.83, 0.0], [-2.001, 2.83, 0.0], [-6.004, 7.075, 2.001], [-2.001, 7.075, 2.001], [-10.006, 7.075, 2.001], [-2.001, 1.415, 2.001], [-8.005, 5.66, 2.001], [-4.002, 5.66, 2.001], [0.0, 0.0, 2.001], [0.0, 5.66, 2.001], [-8.005, 4.245, 4.002], [-4.002, 4.245, 4.002], [-8.005, 9.905, 4.002], [0.0, 4.245, 4.002], [-6.004, 8.49, 4.002], [-6.004, 2.83, 4.002], [2.001, 2.83, 4.002], [-2.001, 2.83, 4.002], [-6.004, 7.075, 6.004], [-2.001, 7.075, 6.004], [-10.006, 7.075, 6.004], [-2.001, 1.415, 6.004], [-8.005, 5.66, 6.004], [-4.002, 5.66, 6.004], [0.0, 0.0, 6.004], [0.0, 5.66, 6.004], [-8.031, 4.198, 7.956], [-4.031, 4.218, 7.979], [0.026, 4.238, 7.987], [-7.976, 9.95, 8.04], [-6.037, 8.47, 8.035], [-2.026, 8.463, 8.01], [-1.997, 2.843, 7.981], [-9.955, 8.506, 8.006], [-8.126, 5.681, 9.844], [0.059, 0.329, 9.803], [0.091, 5.796, 9.82], [-4.074, 5.633, 9.933], [-6.099, 6.988, 10.061], [-2.026, 6.978, 10.001], [-1.988, 1.579, 10.017], [-9.928, 7.257, 10.065], [-8.125, 3.928, 11.713], [-4.114, 4.086, 11.962], [0.25, 4.722, 12.2], [-7.887, 10.927, 12.272], [-2.081, 8.152, 12.173], [-5.995, 7.8, 12.42], [-7.131, 5.063, 13.702], [-5.763, 9.819, 13.646], [0.35, 6.996, 13.623], [1.354, 2.849, 13.692], [-1.124, 2.0, 13.654], [-2.156, 6.404, 13.661], [-8.143, 8.976, 13.739], [-4.688, 5.791, 13.682], [-5.398, 3.153, 14.252], [-8.848, 6.684, 14.472], [-3.926, 8.131, 14.401], [2.129, 5.261, 14.426], [-11.288, 6.059, 14.458], [-0.535, 4.558, 14.446], [-2.895, 3.83, 14.459], [-6.394, 7.383, 14.447], [-0.918, 6.734, 15.771], [0.092, 2.455, 15.82], [-5.879, 5.292, 15.84], [-6.909, 9.516, 15.866], [-2.407, 1.725, 15.855], [-9.408, 8.814, 15.904], [-3.403, 6.0, 15.902], [-8.411, 4.561, 15.915], [3.363, 5.649, 16.594], [-10.137, 6.343, 16.632], [-2.653, 8.496, 16.57], [-4.141, 3.521, 16.575], [0.836, 4.942, 16.582], [-7.668, 7.039, 16.634], [-5.12, 7.769, 16.624], [-1.659, 4.242, 16.621], [-1.162, 2.091, 18.019], [-2.153, 6.361, 18.014], [-7.171, 4.937, 18.045], [-8.166, 9.164, 18.059], [0.363, 7.071, 18.004], [-4.647, 5.659, 18.042], [-5.644, 9.887, 18.062], [1.366, 2.82, 18.035], [-0.396, 4.582, 18.727], [-5.403, 3.184, 18.712], [-6.401, 7.417, 18.746], [-11.406, 5.984, 18.748], [2.102, 5.285, 18.831], [-2.903, 3.875, 18.838], [-3.886, 8.129, 18.85], [-8.911, 6.702, 18.888], [-0.892, 6.71, 20.157], [-5.912, 5.292, 20.204], [-6.906, 9.532, 20.23], [0.104, 2.456, 20.172], [-2.402, 1.745, 20.274], [-3.408, 6.001, 20.274], [-8.408, 4.583, 20.348], [-9.394, 8.834, 20.323], [3.359, 5.632, 21.021], [-1.636, 4.236, 20.982], [-2.632, 8.499, 21.002], [-7.652, 7.07, 21.054], [0.846, 4.932, 20.997], [-4.16, 3.516, 20.994], [-5.154, 7.775, 21.026], [-10.159, 6.336, 21.046]]}}, {"contact_face": "(100)", "contact_strains_percent": [3.4, -4.1], "area_angstrom2": 90.6, "formula": "Be49Nb32Ni96Te52", "electron_barrier_eV": 1.71, "hole_barrier_eV": 0.69, "interface_energy_J_per_m2": 1.33, "rough_electron_barriers_at_the_semiconductors_upper_and_lower_faces_from_the_field_in_its_middle_eV": [1.83, 1.6], "k_mesh": [4, 2, 1], "largest_force_eV_per_angstrom": 0.044, "relaxation_settled": true, "thickest_mixed_layer_angstrom": 0.0, "contact_atoms": 128, "contact_atoms_over_3.6_angstrom_from_the_semiconductors": 97, "structure_from_the_learned_potential": {"lattice_angstrom": [[4.002, 5.66, 0.0], [-12.007, 5.66, 0.0], [-6.158, -0.682, 42.944]], "species": ["Nb", "Nb", "Nb", "Ni", "Ni", "Nb", "Ni", "Ni", "Ni", "Ni", "Ni", "Ni", "Ni", "Ni", "Ni", "Ni", "Ni", "Ni", "Ni", "Ni", "Ni", "Ni", "Ni", "Nb", "Ni", "Ni", "Nb", "Nb", "Ni", "Ni", "Nb", "Ni", "Be", "Be", "Be", "Te", "Te", "Te", "Te", "Te", "Te", "Te", "Te", "Be", "Be", "Be", "Be", "Be", "Be", "Be", "Be", "Te", "Te", "Te", "Te", "Te", "Te", "Te", "Te", "Be", "Be", "Be", "Be", "Te", "Te", "Te", "Te", "Be", "Be", "Be", "Be", "Te", "Te", "Te", "Te", "Be", "Be", "Be", "Be", "Te", "Te", "Te", "Te", "Be", "Be", "Be", "Be", "Te", "Te", "Te", "Te", "Be", "Be", "Be", "Be", "Te", "Te", "Te", "Te", "Be", "Be", "Be", "Be", "Te", "Te", "Te", "Te", "Be", "Be", "Be", "Be", "Te", "Te", "Te", "Te", "Be", "Be", "Be", "Be", "Be", "Be", "Be", "Be", "Te", "Te", "Te", "Te", "Te", "Te", "Te", "Te", "Be", "Be", "Ni", "Ni", "Nb", "Ni", "Nb", "Ni", "Nb", "Ni", "Ni", "Ni", "Ni", "Ni", "Ni", "Ni", "Nb", "Ni", "Ni", "Ni", "Ni", "Ni", "Ni", "Ni", "Ni", "Ni", "Ni", "Ni", "Ni", "Nb", "Nb", "Ni", "Nb", "Nb", "Ni", "Ni", "Ni", "Ni", "Ni", "Ni", "Ni", "Ni", "Ni", "Ni", "Ni", "Ni", "Nb", "Nb", "Nb", "Nb", "Ni", "Ni", "Ni", "Ni", "Ni", "Ni", "Ni", "Ni", "Ni", "Ni", "Ni", "Ni", "Nb", "Nb", "Nb", "Nb", "Ni", "Ni", "Ni", "Ni", "Ni", "Ni", "Ni", "Ni", "Ni", "Ni", "Ni", "Ni", "Nb", "Nb", "Nb", "Nb", "Ni", "Ni", "Ni", "Ni", "Ni", "Ni", "Ni", "Ni", "Ni", "Ni", "Ni", "Ni", "Nb", "Nb", "Nb", "Nb"], "cartesian_positions_angstrom": [[-9.702, 8.954, -16.239], [-8.703, 4.736, -16.202], [-3.678, 6.174, -16.198], [-1.182, 6.983, -16.203], [-2.94, 8.662, -16.174], [-2.673, 1.918, -16.132], [-6.208, 5.52, -16.159], [-0.2, 2.68, -16.167], [-7.932, 7.231, -16.167], [-5.479, 7.937, -16.153], [0.555, 5.124, -16.153], [3.073, 5.83, -16.154], [-10.492, 6.485, -16.152], [-4.435, 3.706, -16.138], [-1.914, 4.417, -16.135], [-7.209, 9.744, -16.094], [-9.421, 7.545, -14.187], [-8.804, 10.033, -14.18], [-4.45, 8.884, -14.164], [-3.309, 4.783, -14.154], [0.88, 3.696, -14.144], [-5.088, 6.527, -14.121], [-7.632, 5.934, -14.11], [-0.879, 5.593, -14.098], [1.626, 6.217, -14.069], [-2.601, 7.3, -14.072], [-5.925, 4.095, -14.066], [0.12, 1.21, -14.061], [-1.605, 2.997, -14.025], [-10.051, 5.135, -14.0], [-6.942, 8.304, -14.015], [-4.089, 2.32, -13.94], [-9.81, 8.71, -12.389], [-2.568, 2.057, -12.302], [-1.578, 7.803, -12.206], [-7.974, 4.522, -12.126], [-7.726, 10.263, -11.951], [-4.096, 4.166, -11.869], [-0.177, 4.016, -11.869], [-5.973, 7.168, -10.178], [-9.911, 7.27, -10.098], [-2.079, 1.3, -10.01], [-2.016, 6.981, -9.973], [-7.956, 5.835, -9.899], [-11.907, 5.848, -9.871], [-4.102, 5.716, -9.864], [-0.048, 5.562, -9.842], [-5.988, 8.452, -8.07], [-2.046, 2.794, -8.014], [-2.02, 8.498, -7.999], [-9.952, 8.522, -8.002], [-8.009, 4.257, -8.038], [-7.953, 9.944, -8.003], [-4.021, 4.219, -7.979], [-0.018, 4.16, -7.935], [-6.004, 7.075, -6.004], [-2.001, 7.075, -6.004], [-10.006, 7.075, -6.004], [-2.001, 1.415, -6.004], [-8.005, 5.66, -6.004], [-4.002, 5.66, -6.004], [0.0, 0.0, -6.004], [0.0, 5.66, -6.004], [-8.005, 4.245, -4.002], [-4.002, 4.245, -4.002], [-8.005, 9.905, -4.002], [0.0, 4.245, -4.002], [-6.004, 8.49, -4.002], [-6.004, 2.83, -4.002], [2.001, 2.83, -4.002], [-2.001, 2.83, -4.002], [-6.004, 7.075, -2.001], [-2.001, 7.075, -2.001], [-10.006, 7.075, -2.001], [-2.001, 1.415, -2.001], [-8.005, 5.66, -2.001], [-4.002, 5.66, -2.001], [0.0, 0.0, -2.001], [0.0, 5.66, -2.001], [-8.005, 4.245, 0.0], [-4.002, 4.245, 0.0], [-8.005, 9.905, 0.0], [0.0, 4.245, 0.0], [-6.004, 8.49, 0.0], [-6.004, 2.83, 0.0], [2.001, 2.83, 0.0], [-2.001, 2.83, 0.0], [-6.004, 7.075, 2.001], [-2.001, 7.075, 2.001], [-10.006, 7.075, 2.001], [-2.001, 1.415, 2.001], [-8.005, 5.66, 2.001], [-4.002, 5.66, 2.001], [0.0, 0.0, 2.001], [0.0, 5.66, 2.001], [-8.005, 4.245, 4.002], [-4.002, 4.245, 4.002], [-8.005, 9.905, 4.002], [0.0, 4.245, 4.002], [-6.004, 8.49, 4.002], [-6.004, 2.83, 4.002], [2.001, 2.83, 4.002], [-2.001, 2.83, 4.002], [-6.004, 7.075, 6.004], [-2.001, 7.075, 6.004], [-10.006, 7.075, 6.004], [-2.001, 1.415, 6.004], [-8.005, 5.66, 6.004], [-4.002, 5.66, 6.004], [0.0, 0.0, 6.004], [0.0, 5.66, 6.004], [-8.029, 9.836, 7.971], [-7.988, 4.263, 8.0], [-0.016, 4.261, 8.007], [-3.989, 4.235, 8.013], [-10.065, 8.486, 7.991], [-5.975, 8.486, 8.002], [-1.992, 2.826, 8.049], [-1.991, 8.472, 8.038], [-8.052, 11.252, 9.87], [-7.894, 5.84, 9.83], [-3.989, 5.841, 9.849], [-0.12, 5.822, 9.876], [-10.081, 6.999, 9.985], [-5.959, 7.235, 10.05], [-1.971, 1.357, 10.139], [-2.027, 7.231, 10.113], [-0.196, 4.387, 11.884], [-4.15, 4.56, 12.04], [-8.017, 9.469, 12.118], [-7.873, 4.839, 12.154], [1.525, 2.319, 12.197], [-1.195, 2.09, 12.419], [-9.12, 7.989, 13.976], [-5.849, 4.354, 13.971], [-4.849, 6.793, 14.033], [0.414, 1.655, 14.021], [-9.892, 5.522, 14.047], [-0.52, 5.916, 14.056], [-3.851, 2.684, 14.098], [-6.651, 8.683, 14.104], [1.954, 6.67, 14.124], [-1.327, 3.451, 14.149], [-7.363, 6.297, 14.133], [-2.928, 5.227, 14.135], [-2.348, 7.623, 14.15], [-4.214, 9.181, 14.154], [1.244, 4.134, 14.217], [-8.371, 10.625, 14.229], [-8.832, 6.594, 16.123], [-6.299, 7.293, 16.119], [-4.562, 5.463, 16.094], [-5.289, 3.076, 16.137], [-5.562, 9.732, 16.149], [-2.801, 3.768, 16.164], [-3.83, 7.973, 16.18], [-0.271, 4.485, 16.207], [0.466, 6.89, 16.182], [-11.297, 5.908, 16.209], [1.477, 2.638, 16.211], [-1.046, 2.039, 16.205], [-2.038, 6.281, 16.194], [2.228, 5.214, 16.253], [-7.084, 4.836, 16.2], [-8.059, 9.088, 16.242], [-3.113, 5.139, 18.289], [-4.112, 9.385, 18.294], [-9.104, 7.969, 18.312], [1.894, 6.564, 18.325], [-5.606, 4.442, 18.279], [-6.589, 8.681, 18.295], [0.407, 1.612, 18.324], [-0.592, 5.859, 18.315], [-1.365, 3.467, 18.318], [-2.368, 7.715, 18.292], [-7.364, 6.293, 18.28], [-8.356, 10.536, 18.334], [-3.846, 2.65, 18.298], [-4.846, 6.875, 18.284], [-9.839, 5.478, 18.307], [1.159, 4.058, 18.34], [-5.304, 3.047, 20.41], [-6.296, 7.291, 20.413], [-11.3, 5.877, 20.431], [-0.303, 4.462, 20.432], [-2.797, 3.759, 20.42], [-3.799, 8.002, 20.412], [-8.79, 6.589, 20.42], [2.214, 5.176, 20.436], [-4.539, 5.442, 20.409], [-5.535, 9.689, 20.42], [1.469, 2.61, 20.436], [0.464, 6.857, 20.423], [-2.064, 6.257, 20.413], [-7.06, 4.841, 20.412], [-8.055, 9.084, 20.432], [-1.058, 2.011, 20.431], [-3.108, 5.143, 22.531], [-4.101, 9.391, 22.536], [-9.107, 7.975, 22.539], [1.898, 6.556, 22.54], [-5.599, 4.444, 22.529], [-6.594, 8.687, 22.539], [0.403, 1.608, 22.544], [-0.602, 5.853, 22.532], [-1.364, 3.46, 22.54], [-2.364, 7.708, 22.529], [-7.358, 6.295, 22.533], [-8.362, 10.536, 22.544], [-3.844, 2.644, 22.534], [-4.838, 6.891, 22.541], [-9.841, 5.477, 22.54], [1.16, 4.061, 22.548], [-5.312, 3.051, 24.635], [-6.283, 7.303, 24.657], [-11.313, 5.879, 24.659], [-0.31, 4.45, 24.659], [-2.788, 3.766, 24.646], [-3.791, 8.011, 24.668], [-8.788, 6.601, 24.642], [2.218, 5.17, 24.653], [-4.535, 5.445, 24.666], [-5.529, 9.694, 24.657], [1.464, 2.608, 24.656], [0.464, 6.831, 24.636], [-2.062, 6.258, 24.647], [-7.056, 4.85, 24.657], [-8.048, 9.085, 24.663], [-1.061, 2.015, 24.661]]}, "structure_relaxed_in_r2scan": {"lattice_angstrom": [[4.002, 5.66, 0.0], [-12.007, 5.66, 0.0], [-6.156, -0.686, 42.959]], "species": ["Nb", "Nb", "Nb", "Ni", "Ni", "Nb", "Ni", "Ni", "Ni", "Ni", "Ni", "Ni", "Ni", "Ni", "Ni", "Ni", "Ni", "Ni", "Ni", "Ni", "Ni", "Ni", "Ni", "Nb", "Ni", "Ni", "Nb", "Nb", "Ni", "Ni", "Nb", "Ni", "Be", "Be", "Be", "Te", "Te", "Te", "Te", "Te", "Te", "Te", "Te", "Be", "Be", "Be", "Be", "Be", "Be", "Be", "Be", "Te", "Te", "Te", "Te", "Te", "Te", "Te", "Te", "Be", "Be", "Be", "Be", "Te", "Te", "Te", "Te", "Be", "Be", "Be", "Be", "Te", "Te", "Te", "Te", "Be", "Be", "Be", "Be", "Te", "Te", "Te", "Te", "Be", "Be", "Be", "Be", "Te", "Te", "Te", "Te", "Be", "Be", "Be", "Be", "Te", "Te", "Te", "Te", "Be", "Be", "Be", "Be", "Te", "Te", "Te", "Te", "Be", "Be", "Be", "Be", "Te", "Te", "Te", "Te", "Be", "Be", "Be", "Be", "Be", "Be", "Be", "Be", "Te", "Te", "Te", "Te", "Te", "Te", "Te", "Te", "Be", "Be", "Ni", "Ni", "Nb", "Ni", "Nb", "Ni", "Nb", "Ni", "Ni", "Ni", "Ni", "Ni", "Ni", "Ni", "Nb", "Ni", "Ni", "Ni", "Ni", "Ni", "Ni", "Ni", "Ni", "Ni", "Ni", "Ni", "Ni", "Nb", "Nb", "Ni", "Nb", "Nb", "Ni", "Ni", "Ni", "Ni", "Ni", "Ni", "Ni", "Ni", "Ni", "Ni", "Ni", "Ni", "Nb", "Nb", "Nb", "Nb", "Ni", "Ni", "Ni", "Ni", "Ni", "Ni", "Ni", "Ni", "Ni", "Ni", "Ni", "Ni", "Nb", "Nb", "Nb", "Nb", "Ni", "Ni", "Ni", "Ni", "Ni", "Ni", "Ni", "Ni", "Ni", "Ni", "Ni", "Ni", "Nb", "Nb", "Nb", "Nb", "Ni", "Ni", "Ni", "Ni", "Ni", "Ni", "Ni", "Ni", "Ni", "Ni", "Ni", "Ni", "Nb", "Nb", "Nb", "Nb"], "cartesian_positions_angstrom": [[-9.709, 8.958, -16.247], [-8.706, 4.735, -16.229], [-3.68, 6.178, -16.228], [-1.184, 6.983, -16.201], [-2.936, 8.661, -16.176], [-2.675, 1.912, -16.153], [-6.217, 5.533, -16.176], [-0.21, 2.68, -16.159], [-7.933, 7.238, -16.176], [-5.466, 7.95, -16.172], [0.56, 5.132, -16.138], [3.075, 5.826, -16.15], [-10.486, 6.493, -16.155], [-4.431, 3.712, -16.15], [-1.919, 4.421, -16.131], [-7.204, 9.746, -16.105], [-9.413, 7.536, -14.16], [-8.798, 10.029, -14.175], [-4.431, 8.876, -14.153], [-3.318, 4.788, -14.129], [0.896, 3.703, -14.129], [-5.101, 6.532, -14.168], [-7.652, 5.918, -14.127], [-0.88, 5.594, -14.096], [1.646, 6.23, -14.04], [-2.597, 7.288, -14.08], [-5.904, 4.103, -14.085], [0.134, 1.228, -14.055], [-1.626, 2.992, -14.048], [-10.051, 5.122, -14.016], [-6.94, 8.299, -14.037], [-4.092, 2.31, -13.943], [-9.788, 8.728, -12.383], [-2.554, 2.102, -12.265], [-1.62, 7.842, -12.193], [-7.956, 4.514, -12.137], [-7.733, 10.281, -11.953], [-4.058, 4.138, -11.829], [-0.217, 3.967, -11.88], [-5.982, 7.168, -10.128], [-9.911, 7.272, -10.078], [-2.082, 1.284, -9.988], [-2.024, 6.983, -9.974], [-7.967, 5.841, -9.89], [-11.908, 5.855, -9.869], [-4.108, 5.716, -9.88], [-0.056, 5.561, -9.857], [-5.987, 8.458, -8.052], [-2.056, 2.791, -8.014], [-2.019, 8.492, -8.006], [-9.954, 8.526, -8.001], [-8.007, 4.256, -8.035], [-7.952, 9.947, -7.998], [-4.025, 4.225, -7.976], [-0.025, 4.162, -7.94], [-6.004, 7.075, -6.004], [-2.001, 7.075, -6.004], [-10.006, 7.075, -6.004], [-2.001, 1.415, -6.004], [-8.005, 5.66, -6.004], [-4.002, 5.66, -6.004], [0.0, 0.0, -6.004], [0.0, 5.66, -6.004], [-8.005, 4.245, -4.002], [-4.002, 4.245, -4.002], [-8.005, 9.905, -4.002], [0.0, 4.245, -4.002], [-6.004, 8.49, -4.002], [-6.004, 2.83, -4.002], [2.001, 2.83, -4.002], [-2.001, 2.83, -4.002], [-6.004, 7.075, -2.001], [-2.001, 7.075, -2.001], [-10.006, 7.075, -2.001], [-2.001, 1.415, -2.001], [-8.005, 5.66, -2.001], [-4.002, 5.66, -2.001], [0.0, 0.0, -2.001], [0.0, 5.66, -2.001], [-8.005, 4.245, 0.0], [-4.002, 4.245, 0.0], [-8.005, 9.905, 0.0], [0.0, 4.245, 0.0], [-6.004, 8.49, 0.0], [-6.004, 2.83, 0.0], [2.001, 2.83, 0.0], [-2.001, 2.83, 0.0], [-6.004, 7.075, 2.001], [-2.001, 7.075, 2.001], [-10.006, 7.075, 2.001], [-2.001, 1.415, 2.001], [-8.005, 5.66, 2.001], [-4.002, 5.66, 2.001], [0.0, 0.0, 2.001], [0.0, 5.66, 2.001], [-8.005, 4.245, 4.002], [-4.002, 4.245, 4.002], [-8.005, 9.905, 4.002], [0.0, 4.245, 4.002], [-6.004, 8.49, 4.002], [-6.004, 2.83, 4.002], [2.001, 2.83, 4.002], [-2.001, 2.83, 4.002], [-6.004, 7.075, 6.004], [-2.001, 7.075, 6.004], [-10.006, 7.075, 6.004], [-2.001, 1.415, 6.004], [-8.005, 5.66, 6.004], [-4.002, 5.66, 6.004], [0.0, 0.0, 6.004], [0.0, 5.66, 6.004], [-8.024, 9.829, 7.963], [-7.984, 4.271, 7.996], [-0.009, 4.268, 8.002], [-3.988, 4.236, 8.006], [-10.063, 8.482, 7.993], [-5.965, 8.488, 8.0], [-1.988, 2.833, 8.044], [-1.992, 8.478, 8.021], [-8.047, 11.267, 9.844], [-7.89, 5.848, 9.838], [-3.989, 5.825, 9.853], [-0.103, 5.848, 9.866], [-10.082, 7.002, 9.976], [-5.946, 7.225, 10.034], [-1.953, 1.367, 10.116], [-2.034, 7.228, 10.071], [-0.225, 4.43, 11.873], [-4.14, 4.489, 12.019], [-8.068, 9.47, 12.121], [-7.89, 4.832, 12.16], [1.562, 2.352, 12.174], [-1.127, 2.113, 12.392], [-9.11, 8.012, 13.996], [-5.85, 4.378, 13.955], [-4.84, 6.803, 14.019], [0.434, 1.66, 14.01], [-9.879, 5.511, 14.068], [-0.534, 5.908, 14.039], [-3.868, 2.684, 14.104], [-6.653, 8.691, 14.122], [1.974, 6.681, 14.105], [-1.327, 3.448, 14.136], [-7.376, 6.313, 14.112], [-2.932, 5.246, 14.114], [-2.342, 7.628, 14.15], [-4.194, 9.197, 14.177], [1.234, 4.122, 14.202], [-8.376, 10.648, 14.214], [-8.834, 6.591, 16.125], [-6.294, 7.283, 16.123], [-4.558, 5.466, 16.077], [-5.302, 3.075, 16.148], [-5.556, 9.716, 16.172], [-2.818, 3.768, 16.174], [-3.82, 7.969, 16.192], [-0.271, 4.471, 16.205], [0.475, 6.874, 16.181], [-11.314, 5.912, 16.21], [1.479, 2.63, 16.209], [-1.059, 2.039, 16.203], [-2.025, 6.275, 16.2], [2.207, 5.193, 16.251], [-7.074, 4.848, 16.203], [-8.054, 9.089, 16.233], [-3.106, 5.136, 18.292], [-4.1, 9.379, 18.296], [-9.095, 7.965, 18.307], [1.912, 6.57, 18.327], [-5.603, 4.439, 18.281], [-6.588, 8.675, 18.298], [0.419, 1.617, 18.324], [-0.581, 5.86, 18.322], [-1.366, 3.473, 18.32], [-2.368, 7.712, 18.305], [-7.366, 6.294, 18.289], [-8.359, 10.539, 18.332], [-3.847, 2.644, 18.304], [-4.849, 6.868, 18.282], [-9.842, 5.465, 18.303], [1.158, 4.054, 18.334], [-5.313, 3.037, 20.42], [-6.304, 7.284, 20.421], [-11.308, 5.872, 20.431], [-0.308, 4.458, 20.438], [-2.807, 3.751, 20.426], [-3.811, 7.994, 20.421], [-8.804, 6.58, 20.422], [2.205, 5.171, 20.435], [-4.534, 5.427, 20.41], [-5.53, 9.675, 20.419], [1.477, 2.6, 20.437], [0.469, 6.846, 20.428], [-2.064, 6.258, 20.42], [-7.056, 4.844, 20.417], [-8.052, 9.084, 20.429], [-1.051, 2.016, 20.435], [-3.096, 5.147, 22.538], [-4.094, 9.391, 22.541], [-9.094, 7.979, 22.539], [1.909, 6.562, 22.543], [-5.594, 4.446, 22.534], [-6.587, 8.69, 22.542], [0.41, 1.611, 22.545], [-0.596, 5.858, 22.538], [-1.37, 3.468, 22.547], [-2.368, 7.714, 22.544], [-7.364, 6.296, 22.538], [-8.367, 10.544, 22.543], [-3.848, 2.641, 22.54], [-4.841, 6.883, 22.542], [-9.845, 5.471, 22.537], [1.159, 4.056, 22.543], [-5.312, 3.05, 24.654], [-6.293, 7.296, 24.661], [-11.318, 5.874, 24.653], [-0.314, 4.451, 24.665], [-2.798, 3.764, 24.663], [-3.805, 8.008, 24.678], [-8.793, 6.596, 24.642], [2.203, 5.167, 24.656], [-4.532, 5.442, 24.678], [-5.523, 9.681, 24.664], [1.47, 2.601, 24.655], [0.467, 6.825, 24.645], [-2.062, 6.264, 24.664], [-7.051, 4.851, 24.665], [-8.048, 9.087, 24.665], [-1.059, 2.019, 24.668]]}}], "notes_on_the_results": {"notes": ["in cell 3 the two interfaces together are rich in the semiconductor's anions, as the search could choose among a face's endings and add atoms; a real contact with fewer to draw on could have another barrier", "the search could add or remove atoms at the chemical potentials given, as if from a reservoir, and the interface energy includes what that gained; had the two crystals been their only source, with pure elements left over, the same cells would give 1.55 J/m², or less if those elements reacted in turn"]}, "run_times": ["structure search with the learned potential PET-MAD, 6 runs (204 to 287 atoms): 710 to 1,797 s each on 16 vCPUs (AMD EPYC, Intel Xeon).", "r²SCAN relaxation in our DFT code, 2 runs (229 to 243 atoms): 540 to 632 s each on 60 vCPUs (AMD EPYC).", "r²SCAN single point in our DFT code (243 atoms): 1,371 s on 60 vCPUs (Intel Xeon).", "r²SCAN relaxation in our DFT code, 2 runs (204 to 209 atoms): 393 to 400 s each on 16 vCPUs (Intel Xeon).", "r²SCAN single point in our DFT code, 3 runs (204 to 229 atoms): 164 to 316 s each on 60 vCPUs (AMD EPYC, Intel Xeon)."]}